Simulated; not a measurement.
{"material": "amorphous B₀.₈Zn₀.₂O₁.₄ on GaN", "family": "amorphous insulators on GaN and silicon carbide", "design": {"channel": "GaN", "host": "B", "guest": "Zn", "share": 0.2, "nitrogen": 0}, "what": "one cell of amorphous B₀.₈Zn₀.₂O₁.₄", "formula": "Zn11B44O77", "method": "Quenched from the melt with the learned potential PET-MAD, which also gave the vibrations, and relaxed with its cell in r²SCAN (our DFT code). The gap with vibrations is from one snapshot, so its difference from the gap at rest is noisy. A gap is at Γ. It passes over one filled level for every 20 anions, and up to as many empty ones that are spread over fewer than ten atoms. The optical permittivity is from r²SCAN in VASP.", "check_against_measurements": {"summary": "Barriers for holes were compared with 18 photoemission values from three groups, mostly of simple oxides on GaN. A change of insulator within one group's values was 0.63 eV off, against 1.03 eV for predicting no change, but among the metal oxides alone it was hardly better than predicting no change. Barriers for electrons failed the same check (1.6 eV off, no better than no change), and oxynitrides, the interface's own dipole and the other properties are unchecked.", "properties": {"barrier for holes": {"bar": "missed, with an error in a change of 0.63 eV, where 0.5 was allowed and predicting no change gives 1.03", "least_change_taken_as_resolved": "0.65 eV"}}, "failed": {"barrier for electrons": "an error in a change of 1.63 eV, against a bar of 0.50 and 1.60 for predicting no change"}}, "known_limit": "Against 12 measured cases on GaN and SiC, ten of this method's conduction edges were within about 0.8 eV, as often high as low. MgO's was about 3 eV too low, and that of an oxide of Al and Ti 1.5 eV too high. So a change in the barrier for electrons between insulators was no better than predicting none.", "caveats": ["By our own rule, a cell is partly crystallised if its cations' strongest Bragg peak is over half a perfect crystal's. Glassy ones have 0.15 to 0.4 of it, and some lie between.", "The hybrid's gaps of these glasses can miss those of real films by about 2 eV either way. Silica's is 9.9 eV against a measured 8.9 (Afanas'ev and Stesmans, 2000), and MgO's barriers on GaN are 2.3 eV for holes and 0.1 for electrons, against a measured 1.2 and 2.8 (Supardan and colleagues, 2019)."], "quench_ps": 14.7, "partly_crystallised": false, "density_g_cm3": 2.192, "optical_permittivity_zz": 2.225, "gap_ev": {"r2scan": 4.835, "hse06": 6.056, "dielectric_dependent_pbe0": 8.87, "dielectric_dependent_pbe0_with_vibrations": 8.684}, "cations": {"B": {"anions_around": 3.0, "median_bond_angstrom": 1.373}, "Zn": {"anions_around": 4.091, "median_bond_angstrom": 1.956}}, "largest_force_left_ev_angstrom": 0.038, "structure_from_learned_potential": {"lattice_angstrom": [[12.201, 0.0, 0.0], [0.0, 12.201, 0.0], [0.0, 0.0, 12.201]], "sites_fractional": [["O", 0.4982, 0.6937, 0.1525], ["O", 0.6812, 0.5986, 0.2819], ["O", 0.6056, 0.1108, 0.0869], ["B", 0.4007, 0.3294, 0.5728], ["B", 0.2206, 0.3278, 0.6724], ["Zn", 0.9609, 0.657, 0.5169], ["O", 0.9056, 0.0552, 0.3335], ["O", 0.7858, 0.933, 0.637], ["B", 0.1494, 0.981, 0.5713], ["O", 0.0739, 0.6034, 0.1923], ["B", 0.1418, 0.3891, 0.131], ["Zn", 0.7825, 0.4478, 0.9146], ["O", 0.4404, 0.4143, 0.5092], ["B", 0.2141, 0.98, 0.2146], ["Zn", 0.6387, 0.116, 0.6047], ["O", 0.7625, 0.3829, 0.4921], ["B", 0.0396, 0.7535, 0.0061], ["Zn", 0.9756, 0.0163, 0.4544], ["O", 0.1422, 0.4772, 0.0621], ["B", 0.7435, 0.6815, 0.229], ["B", 0.0674, 0.2102, 0.1625], ["B", 0.2832, 0.0044, 0.4087], ["O", 0.1662, 0.3999, 0.241], ["Zn", 0.8589, 0.1004, 0.0735], ["O", 0.5831, 0.0004, 0.2468], ["O", 0.7736, 0.2641, 0.6468], ["B", 0.3604, 0.8901, 0.8759], ["O", 0.9649, 0.7872, 0.9308], ["O", 0.6777, 0.2047, 0.4919], ["O", 0.1261, 0.8532, 0.7738], ["O", 0.8955, 0.8943, 0.793], ["O", 0.9584, 0.6577, 0.7103], ["O", 0.1983, 0.2569, 0.7525], ["O", 0.0204, 0.119, 0.1226], ["O", 0.6198, 0.8498, 0.8298], ["Zn", 0.4317, 0.6223, 0.4677], ["O", 0.6831, 0.0891, 0.919], ["B", 0.7376, 0.2829, 0.5386], ["Zn", 0.0447, 0.0881, 0.9703], ["B", 0.3347, 0.8991, 0.0851], ["O", 0.8447, 0.5809, 0.8639], ["O", 0.9491, 0.8336, 0.2202], ["B", 0.6116, 0.7446, 0.5821], ["B", 0.0915, 0.6692, 0.2814], ["O", 0.6098, 0.9321, 0.01], ["O", 0.3812, 0.8757, 0.9864], ["O", 0.0852, 0.824, 0.0814], ["O", 0.1106, 0.6927, 0.5414], ["O", 0.8449, 0.4429, 0.66], ["B", 0.9188, 0.2572, 0.8633], ["O", 0.32, 0.0922, 0.4743], ["B", 0.928, 0.8915, 0.9056], ["O", 0.2237, 0.973, 0.6527], ["O", 0.2555, 0.9747, 0.1074], ["B", 0.6213, 0.9688, 0.3448], ["B", 0.635, 0.0953, 0.1976], ["O", 0.589, 0.7439, 0.9878], ["O", 0.1336, 0.3353, 0.4234], ["B", 0.8171, 0.4623, 0.551], ["O", 0.0765, 0.2297, 0.2741], ["O", 0.8381, 0.56, 0.5034], ["B", 0.1074, 0.2085, 0.7994], ["O", 0.6211, 0.1965, 0.2565], ["O", 0.1091, 0.2894, 0.0912], ["B", 0.0503, 0.8653, 0.1786], ["O", 0.118, 0.1101, 0.8438], ["O", 0.1408, 0.3748, 0.6088], ["O", 0.8054, 0.7413, 0.3144], ["B", 0.8206, 0.3444, 0.7078], ["B", 0.5941, 0.7321, 0.0986], ["O", 0.5219, 0.4609, 0.0964], ["O", 0.7646, 0.0722, 0.2003], ["B", 0.5312, 0.8285, 0.7631], ["B", 0.6283, 0.0432, 0.004], ["O", 0.3703, 0.8421, 0.1772], ["O", 0.8356, 0.6265, 0.158], ["O", 0.5477, 0.7945, 0.6572], ["B", 0.5744, 0.4489, 0.0089], ["O", 0.5312, 0.3395, 0.3448], ["Zn", 0.0168, 0.8111, 0.6812], ["O", 0.1841, 0.7171, 0.3065], ["B", 0.8073, 0.836, 0.5831], ["B", 0.1517, 0.412, 0.5034], ["B", 0.1947, 0.6229, 0.5179], ["O", 0.8008, 0.0655, 0.7737], ["O", 0.9053, 0.2034, 0.9558], ["O", 0.8317, 0.3277, 0.8199], ["O", 0.6262, 0.4384, 0.9205], ["Zn", 0.2198, 0.7997, 0.4332], ["O", 0.9908, 0.6876, 0.3429], ["O", 0.2704, 0.0297, 0.2951], ["O", 0.9216, 0.9748, 0.9759], ["B", 0.6924, 0.0771, 0.8088], ["B", 0.102, 0.5788, 0.0871], ["O", 0.009, 0.2677, 0.7979], ["B", 0.802, 0.0391, 0.3045], ["B", 0.8303, 0.966, 0.7353], ["O", 0.8373, 0.4427, 0.0656], ["O", 0.2767, 0.9498, 0.8402], ["O", 0.7211, 0.7677, 0.5568], ["B", 0.5458, 0.2276, 0.3292], ["O", 0.296, 0.671, 0.5139], ["B", 0.4562, 0.8686, 0.3875], ["O", 0.6861, 0.751, 0.1549], ["O", 0.4654, 0.7694, 0.328], ["O", 0.5524, 0.9168, 0.4191], ["O", 0.4331, 0.2243, 0.553], ["O", 0.1797, 0.9596, 0.4606], ["O", 0.91, 0.8079, 0.5548], ["O", 0.1125, 0.9358, 0.2376], ["O", 0.6053, 0.0782, 0.742], ["B", 0.4785, 0.4176, 0.4022], ["B", 0.9036, 0.6188, 0.7886], ["B", 0.9152, 0.7554, 0.2917], ["O", 0.1758, 0.5177, 0.4796], ["B", 0.6072, 0.8443, 0.9418], ["O", 0.4273, 0.838, 0.8], ["O", 0.5759, 0.6606, 0.5179], ["O", 0.4635, 0.5174, 0.3545], ["O", 0.0407, 0.9999, 0.5865], ["O", 0.3552, 0.9008, 0.4171], ["O", 0.4735, 0.1539, 0.3748], ["O", 0.7274, 0.9897, 0.3763], ["O", 0.0744, 0.6466, 0.002], ["B", 0.8375, 0.534, 0.1121], ["B", 0.4416, 0.7692, 0.2174], ["O", 0.3286, 0.3564, 0.652], ["Zn", 0.547, 0.5422, 0.2262], ["B", 0.2043, 0.9265, 0.7551], ["B", 0.4078, 0.1569, 0.4646], ["B", 0.1267, 0.3226, 0.3128], ["Zn", 0.715, 0.6352, 0.4312]]}, "structure_after_r2scan": {"lattice_angstrom": [[12.38, -0.029, 0.286], [-0.029, 12.682, 0.026], [0.286, 0.026, 11.716]], "sites_fractional": [["O", 0.5363, 0.6921, 0.1641], ["O", 0.7001, 0.5817, 0.2776], ["O", 0.6709, 0.1045, 0.0713], ["B", 0.3848, 0.3404, 0.5642], ["B", 0.2228, 0.3317, 0.6807], ["Zn", 0.9719, 0.6768, 0.5104], ["O", 0.8915, 0.0504, 0.3826], ["O", 0.7818, 0.9227, 0.6341], ["B", 0.1505, 0.9562, 0.5944], ["O", 0.1228, 0.6319, 0.1749], ["B", 0.0751, 0.4097, 0.1334], ["Zn", 0.787, 0.4396, 0.8941], ["O", 0.4655, 0.4043, 0.518], ["B", 0.2268, 0.961, 0.2214], ["Zn", 0.6499, 0.1148, 0.5404], ["O", 0.7878, 0.4019, 0.4766], ["B", 0.0214, 0.7708, 0.0056], ["Zn", 0.9593, 0.9655, 0.4802], ["O", 0.0736, 0.4912, 0.0564], ["B", 0.7712, 0.6514, 0.2152], ["B", 0.0313, 0.2276, 0.1702], ["B", 0.2926, 0.9844, 0.4258], ["O", 0.0798, 0.4282, 0.2492], ["Zn", 0.8427, 0.1126, 0.0778], ["O", 0.5985, 0.0029, 0.2384], ["O", 0.8153, 0.2696, 0.6179], ["B", 0.3707, 0.8991, 0.8789], ["O", 0.9329, 0.8027, 0.9492], ["O", 0.7078, 0.2317, 0.4611], ["O", 0.1145, 0.854, 0.8206], ["O", 0.873, 0.905, 0.8057], ["O", 0.9347, 0.694, 0.7076], ["O", 0.2142, 0.2594, 0.7649], ["O", 0.9996, 0.1336, 0.1319], ["O", 0.6109, 0.8581, 0.8163], ["Zn", 0.4421, 0.6095, 0.4757], ["O", 0.5962, 0.0851, 0.8886], ["B", 0.7697, 0.2982, 0.5143], ["Zn", 0.0301, 0.0919, 0.9752], ["B", 0.3723, 0.8963, 0.0903], ["O", 0.831, 0.5797, 0.8508], ["O", 0.9514, 0.8485, 0.2278], ["B", 0.614, 0.731, 0.5815], ["B", 0.1148, 0.6895, 0.2726], ["O", 0.6513, 0.9344, 0.9966], ["O", 0.4202, 0.8927, 0.9824], ["O", 0.0787, 0.8378, 0.0728], ["O", 0.1202, 0.6866, 0.5467], ["O", 0.8825, 0.4437, 0.6437], ["B", 0.9274, 0.2537, 0.8537], ["O", 0.3404, 0.0694, 0.4806], ["B", 0.9028, 0.9041, 0.9228], ["O", 0.2196, 0.9553, 0.6803], ["O", 0.2773, 0.9446, 0.1149], ["B", 0.6116, 0.9776, 0.3478], ["B", 0.6558, 0.0973, 0.198], ["O", 0.6027, 0.7555, 0.9828], ["O", 0.0688, 0.3584, 0.4396], ["B", 0.8456, 0.4726, 0.5378], ["O", 0.0315, 0.2492, 0.2862], ["O", 0.8581, 0.5727, 0.4995], ["B", 0.123, 0.2067, 0.8091], ["O", 0.6068, 0.1924, 0.2395], ["O", 0.0635, 0.309, 0.0945], ["B", 0.0507, 0.8794, 0.1765], ["O", 0.1327, 0.1147, 0.862], ["O", 0.1366, 0.36, 0.6192], ["O", 0.8188, 0.7245, 0.2962], ["B", 0.8557, 0.3451, 0.6851], ["B", 0.6254, 0.7195, 0.088], ["O", 0.5335, 0.4711, 0.0832], ["O", 0.7719, 0.0922, 0.2337], ["B", 0.5253, 0.833, 0.7514], ["B", 0.6381, 0.0418, 0.984], ["O", 0.4233, 0.8464, 0.1775], ["O", 0.8694, 0.5868, 0.1639], ["O", 0.5408, 0.7824, 0.6489], ["B", 0.5818, 0.4465, 0.9908], ["O", 0.5212, 0.3309, 0.3316], ["Zn", 0.0044, 0.8317, 0.7217], ["O", 0.1992, 0.7367, 0.3123], ["B", 0.8015, 0.8329, 0.5705], ["B", 0.126, 0.4118, 0.5183], ["B", 0.1977, 0.6093, 0.5261], ["O", 0.7537, 0.0473, 0.7832], ["O", 0.8968, 0.1987, 0.9445], ["O", 0.8544, 0.3283, 0.8027], ["O", 0.6323, 0.4258, 0.898], ["Zn", 0.2273, 0.7862, 0.4586], ["O", 0.0066, 0.6957, 0.3267], ["O", 0.2848, 0.9995, 0.3059], ["O", 0.9075, 0.987, 0.9904], ["B", 0.6432, 0.0749, 0.7796], ["B", 0.0803, 0.598, 0.0786], ["O", 0.0245, 0.2572, 0.7943], ["B", 0.7952, 0.0545, 0.3407], ["B", 0.8007, 0.9601, 0.7414], ["O", 0.8257, 0.4244, 0.0525], ["O", 0.272, 0.9382, 0.8726], ["O", 0.7227, 0.7567, 0.5608], ["B", 0.5486, 0.2254, 0.331], ["O", 0.3015, 0.6459, 0.5208], ["B", 0.4541, 0.8546, 0.398], ["O", 0.7262, 0.7013, 0.1172], ["O", 0.4694, 0.7568, 0.3421], ["O", 0.5429, 0.915, 0.4123], ["O", 0.3574, 0.2466, 0.5163], ["O", 0.1861, 0.9519, 0.4806], ["O", 0.8966, 0.8186, 0.5112], ["O", 0.1165, 0.9433, 0.2352], ["O", 0.5919, 0.0893, 0.6841], ["B", 0.489, 0.4103, 0.4013], ["B", 0.8855, 0.6362, 0.782], ["B", 0.9251, 0.7571, 0.2829], ["O", 0.1672, 0.5093, 0.4971], ["B", 0.6175, 0.8518, 0.9331], ["O", 0.4221, 0.8561, 0.7834], ["O", 0.5864, 0.6455, 0.5195], ["O", 0.4779, 0.5085, 0.356], ["O", 0.04, 0.9491, 0.6118], ["O", 0.356, 0.8796, 0.4429], ["O", 0.5041, 0.1555, 0.4153], ["O", 0.701, 0.0145, 0.4059], ["O", 0.0441, 0.6651, 0.997], ["B", 0.8499, 0.5047, 0.107], ["B", 0.4736, 0.7652, 0.2242], ["O", 0.3231, 0.3771, 0.6532], ["Zn", 0.5658, 0.5365, 0.2223], ["B", 0.1976, 0.9171, 0.7911], ["B", 0.4001, 0.1563, 0.469], ["B", 0.0609, 0.346, 0.3251], ["Zn", 0.728, 0.6242, 0.4299]]}, "run_times": ["r²SCAN and HSE06 on the channel's crystal in our DFT code (4 atoms): 11 s on 16 vCPUs (Intel Xeon).", "melt, quench and vibrations of the glass with PET-MAD, 6 runs (132 atoms): 1,327 to 2,971 s each on 4 vCPUs (AMD EPYC, Intel Xeon).", "r²SCAN relaxation of the glass in our DFT code, 6 runs (132 atoms): 280 to 885 s each on 16 vCPUs (Intel Xeon).", "levels of the glass in our DFT code, once with HSE06 and twice with dielectric-dependent PBE0, 6 runs (132 atoms): 388 to 626 s each on 16 vCPUs (Intel Xeon).", "melt and quench of the insulator on the channel with PET-MAD, 10 runs (321 atoms): 849 to 1,729 s each on 16 vCPUs (AMD EPYC, Intel Xeon).", "r²SCAN relaxation of the stack in our DFT code, 10 runs (411 atoms): 554 to 1,565 s each on 16 vCPUs (Intel Xeon)."]}